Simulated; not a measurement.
{"step": "CNHC* → CNC* + H*", "face": "Ni(111)", "about": "Part of a network of reactions for the thermal atomic layer deposition of Ni on itself. The slab was cut from the crystal at rev-vdW-DF2's lattice (a = 3.497 Å), and is 6.1 Å thick, with its lowest 50% of atoms held. It's a magnet in rev-vdW-DF2, with up to 0.7 μB on an atom, and the learned potentials that proposed its structures take no spin. In rev-vdW-DF2's tests of this slab with Cl, CO and an adatom, a finer k-mesh than the energies' moved an energy of adsorption by up to 0.01 eV (0.8%), a wider cell (where the site was the same) by 0.007 eV (0.4%), and more held layers by 0.01 eV (0.6%), where the percentages are of those energies' mean size. r²SCAN+rVV10 makes the clean slab a stronger magnet than rev-vdW-DF2 does (0.81 μB an atom against 0.65), and can stand apart on it: counted from CH₄ and H₂, it puts a C atom 0.48 eV higher, against at most 0.13 on the pure metals without spin.", "method": "Plane-wave PAW DFT in our DFT code. rev-vdW-DF2 made the structures and vibrations, from starts that learned potentials proposed, and r²SCAN+rVV10, optB88-vdW and RPBE are single points on those structures. optB88-vdW is close kin to rev-vdW-DF2, so their agreement shows little, and RPBE has no dispersion, so it binds large fragments too weakly. A star marks what is adsorbed. Each fragment is alone in its cell on a clean face, where a film that grows is crowded and rough. Energies are electronic, with no zero-point energy unless they say so. The slab is Ni64, with its lowest 32 atoms held, in a cell of 0.85 nm² by 22.5 Å, with a dipole correction. Its k-mesh is 2×2 shifted for structures and 3×3 shifted for energies, which are extrapolated from a Gaussian smearing of 0.2 eV. Each energy had a search for lower electronic states. rev-vdW-DF2's also tested for a magnet, and the other methods have spin only where it found one. Wavenumbers are with the slab held still, so by the reduced mass the stretch of a bond to one of its atoms is too low, by up to about half where that atom is much the lighter. Reactants and products are each at their lowest found, and apart, from runs that aren't among those timed here. Atoms count as bonded within 1.22 times the sum of their covalent radii plus 0.1 Å, and hollows of different stacking aren't told apart.", "search": "The learned potential PET-MAD began 18 scans and 40 guesses with the bonds half made, and refined the lowest, which it also tried at 24 other places. Another learned potential climbed from 32 copies of the lowest tops. DFT tried 1 of the lowest paths, and a lower one may exist. Moves between sites and conformers are taken to be faster than the step. One calculator jumped between all these structures, which is the likely cause of any warning on its trajectory's energy.", "known_errors": ["Against 15 barriers of small molecules on Ru, Rh, Ir and NiAl, derived from measurements (three are those of functionals that match molecular beams, one of them RPBE), the mean absolute error was 0.41 eV (46% of the mean size) in rev-vdW-DF2, 0.50 (55%) in r²SCAN+rVV10, 0.35 (39%) in optB88-vdW and 0.16 (18%) in RPBE. On average rev-vdW-DF2 put the 7 from the gas 0.56 eV (77%) too low, the 5 splittings on the surface 0.29 eV (31%) too low and the 3 recombinations 0.28 eV (22%) too high. In rev-vdW-DF2, 29 differences between them of over 0.2 eV (0.87 on average) were 58% off, and 86% had the right sign. So rev-vdW-DF2 missed our pass mark (0.2 eV and 25%, with differences under 50% off and 85% right in sign). RPBE met it. Trends between faces are barely tested. No measured case had a halogen, a precursor or a large ligand, or was on Mo or a silicide.", "A random 162 steps were searched again on PET-MAD alone, about three times as hard and from another seed. In rev-vdW-DF2 its top was over 0.1 eV lower (about 14% of a typical barrier) in 24, and that much higher in 11. Only 10 of the lower ones were converged saddles that lead to the products, and those were at most 0.5 eV lower.", "As a test of the program alone, VASP made r²SCAN+rVV10 single points on the same structures for 1099 steps of smaller fragments without spin. Its barriers differed from our DFT code's by a mean 0.004 eV (0.6% of their mean size), and by at most 0.03."], "outcome": "The top is a saddle that was converged on DFT's forces, with a negative curvature along its mode. DFT relaxations from its two sides gave the structures before and after it. Those could stop at 0.05 eV/Å, so either may be a shelf and no true minimum.", "top_above_the_reactants_eV": {"rev-vdW-DF2": 1.25, "r²SCAN+rVV10": 1.34, "optB88-vdW": 1.3, "RPBE": 1.32, "range": "0.09 eV, 7% of their mean size (0.09 eV without RPBE)"}, "reaction_energy_eV": {"rev-vdW-DF2": -0.17, "r²SCAN+rVV10": -0.21, "optB88-vdW": -0.18, "RPBE": -0.13, "range": "0.08 eV, 46% of their mean size (0.04 eV without RPBE)", "signs": "agree"}, "rates": {"about": "By transition-state theory, at kT/h over the highest in free energy of the top and the two sides, with no tunnelling, diffusion or count of equivalent paths. Where two fragments meet, a constant is per site, and is to be multiplied by both coverages. The adsorbate's atoms vibrate harmonically on a rigid slab, with imaginary modes and those under 50 cm⁻¹ raised to that, which understates the entropy of what is loosely bound.", "°C": [200, 300, 400], "forward": {"rev-vdW-DF2_zero_point_change_to_the_top_eV": -0.21, "rev-vdW-DF2_prefactor_over_the_top_at_300_°C_per_s": "6.5e+12", "log10_rate_constant_per_s": {"rev-vdW-DF2": [1.6, 3.6, 5.0], "r²SCAN+rVV10": [0.7, 2.9, 4.4], "optB88-vdW": [1.1, 3.2, 4.7], "RPBE": [0.9, 3.0, 4.5], "range": [0.9, 0.7, 0.6], "range_without_RPBE": [0.9, 0.7, 0.6]}}, "backward": {"rev-vdW-DF2_zero_point_change_to_the_top_eV": -0.06, "rev-vdW-DF2_prefactor_over_the_top_at_300_°C_per_s": "7.3e+12", "log10_rate_constant_per_s": {"rev-vdW-DF2": [-1.7, 0.8, 2.7], "r²SCAN+rVV10": [-3.0, -0.2, 1.8], "optB88-vdW": [-2.3, 0.4, 2.3], "RPBE": [-2.0, 0.7, 2.5], "range": [1.3, 1.0, 0.9], "range_without_RPBE": [1.3, 1.0, 0.9]}}}, "in_rev-vdW-DF2": {"apart": {"CNHC*": "C to 3 Ni (×2); N to 1 Ni", "CNC*": "C to 3 Ni (×2); N to 1 Ni", "H*": "H to 3 Ni"}, "along_the_path": {"before": {"eV_against_the_top_on_the_structures_mesh": -1.25, "parting_N2–H3_Å": 1.03, "bonded": "C to 3 Ni (×2); N to 1 Ni"}, "top": {"eV_against_the_top_on_the_structures_mesh": 0.0, "parting_N2–H3_Å": 1.42, "bonded": "C to 3 Ni (×2); N to 1 Ni"}, "after": {"eV_against_the_top_on_the_structures_mesh": -1.37, "parting_N2–H3_Å": 3.55, "bonded": "C to 3 Ni (×2); N to 1 Ni; H to 3 Ni"}}, "at_the_top": {"bonds_to_the_slab_Å": {"C1–Ni(s)": [1.83, 1.86, 1.98], "N2–Ni(s)": [2.01], "C4–Ni(s)": [1.83, 1.85, 1.99]}, "own_bonds_Å": {"C1–N2": 1.41, "N2–C4": 1.4}, "bader_charge_e": -0.85, "bader_charges_e": {"C1": -0.03, "N2": -0.92, "H3": 0.12, "C4": -0.02}, "work_function_eV": {"clean": 5.33, "with_it": 5.45}, "d_band_centre_of_the_bonded_atoms_when_clean_eV": -1.46, "moment_of_the_cell_μB": {"clean": 41.45, "with_it": 38.5}, "largest_move_of_a_slab_atom_Å": 0.21, "wavenumbers_cm-1": "1489i 268 307 412 465 472 484 581 760 861 966 1086", "structure_Å": "C1 0.00 0.00 1.21; N2 0.08 -1.27 1.82; H3 -1.08 -1.95 1.34; C4 1.14 -1.96 1.21; Ni(s) -0.16 -1.40 -0.18; Ni(s) -1.29 0.82 0.16; Ni(s) 1.20 0.83 0.10; Ni(s) 1.20 -3.49 0.16; Ni(s) 2.45 -1.34 0.10"}}, "run_times": ["a search for a fragment's poses with the learned potential PET-MAD (68 atoms): 303 s on 16 vCPUs (Intel Xeon).", "a search for a step's saddles with the learned potential PET-MAD (68 atoms): 299 s on 16 vCPUs (AMD EPYC).", "rev-vdW-DF2 search for a saddle and its ends in our DFT code, with the learned potential PET-MAD choosing the steps (68 atoms): 2,080 s on 16 vCPUs (Intel Xeon).", "rev-vdW-DF2 relaxation of a slab in our DFT code (64 atoms): 78 s on 16 vCPUs (AMD EPYC).", "rev-vdW-DF2 single point on a slab in our DFT code, with a search for lower electronic states, 3 runs (64 to 68 atoms): 145 to 516 s each on 16 vCPUs (AMD EPYC, Intel Xeon).", "r²SCAN+rVV10 single point on a slab in our DFT code, with a search for lower electronic states, 2 runs (64 to 68 atoms): 550 to 623 s each on 16 vCPUs (Intel Xeon).", "optB88-vdW single point on a slab in our DFT code, with a search for lower electronic states, 2 runs (64 to 68 atoms): 158 to 371 s each on 16 vCPUs (AMD EPYC, Intel Xeon).", "RPBE single point on a slab in our DFT code, with a search for lower electronic states, 2 runs (64 to 68 atoms): 138 to 316 s each on 16 vCPUs (AMD EPYC, Intel Xeon).", "searches for saddles and their ends with a learned potential, and not DFT (68 atoms): 16 s on one shared H100.", "rev-vdW-DF2 force constants of an adsorbate by finite differences in our DFT code (68 atoms): 962 s on 16 vCPUs (Intel Xeon)."]}